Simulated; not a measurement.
{"formula": "Ag6Au2Al", "space_group": "C2/m", "property": "Bader charges", "method": {"name": "r²SCAN, with Bader's analysis of the density", "program": "our DFT code", "known_error": "In our tests on over 100 crystals, our DFT code's and VASP's mean charges of an element differed by 0.01 e in the median, and by about 0.3 e at most, in perchlorates, where our DFT code's match a calculation with all the electrons."}, "notes": ["Sites are numbered by element in the order of the structure's list, and are given only where an element's atoms differ by 0.05 e or more.", "A Bader charge is not an oxidation state: in a salt it's usually smaller, and in an alloy it also counts how the atoms share the space.", "Our own script averages the atoms' charges, and gives any maximum of the density on a bond between two like atoms of a non-metal or metalloid to those atoms.", "Electrons between the atoms, as in an electride, count as an atom's unless the density has a maximum there.", "The values leave out spin–orbit coupling."], "values": {"mean_charges_e": {"Ag": 0.0, "Au": -0.87, "Al": 1.72}, "charges_of_unlike_sites_e": {"Ag1": -0.16, "Ag2": 0.08}, "mean_basin_volumes_Å3": {"Ag": 17.2, "Au": 21.9, "Al": 7.8}}, "structure": {"cell": {"a": 7.448, "b": 14.285, "c": 2.952, "beta": 99.51}, "sites": [["Ag", "4i", 0.3294, 0, 0.1724], ["Ag", "8j", 0.1611, 0.3295, 0.3151], ["Au", "4g", 0, 0.1497, 0], ["Al", "2c", 0, 0, 0.5]], "relaxed_in": "r²SCAN", "starting_structure": "a calculated one from the Alexandria database"}, "ground_state": {"method": "r²SCAN", "program": "our DFT code", "energy_above_hull_meV_per_atom": 55, "magnetic_order": "none"}, "run_times": {"this_property": ["Our DFT code, r²SCAN single point with Bader charges (9 atoms, 648 k-points): 10 s on 16 vCPUs (AMD EPYC)."]}}